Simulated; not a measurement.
{"material": "amorphous Al₀.₅Si₀.₅N₁.₁₇ on monolayer WSe₂", "family": "amorphous insulators on monolayer channels", "design": {"channel": "WSe2", "host": "Al", "guest": "Si", "share": 0.5, "nitrogen": 1}, "what": "one cell of amorphous Al₀.₅Si₀.₅N₁.₁₇", "formula": "Al30N70Si30", "method": "Quenched from the melt with the learned potential PET-MAD, which also gave the vibrations, and relaxed with its cell in r²SCAN (our DFT code). The gap with vibrations is from one snapshot, so its difference from the gap at rest is noisy. A gap is at Γ. It passes over one filled level for every 20 anions, and up to as many empty ones that are spread over fewer than ten atoms. The optical permittivity is from r²SCAN in VASP.", "check_against_measurements": {"summary": "This method failed its check, against 20 barriers for holes by photoemission on MoS₂ and WS₂ of one or more layers. A change of insulator was 1.31 eV off (root mean square), where 0.5 was allowed and predicting no change gives 1.28. The values were 1.0 eV off, and the worst, one each of TiO₂ and ZnO, 2.5 eV. Three changes of channel on silica were 0.95 eV off, against 0.57. Six conduction edges by internal photoemission were from 0.4 eV too low to 1.4 eV too high. These figures are from before hydrogen was tethered to the anions in the melt. The channel's gap, which the barrier for electrons subtracts, is unchecked, as are the density, the permittivity and the bonds.", "properties": {}}, "caveats": ["By our own rule, a cell is partly crystallised if its cations' strongest Bragg peak is over half a perfect crystal's. Glassy ones have 0.15 to 0.4 of it, and some lie between.", "The hybrid's gaps of these glasses can miss those of real films by about 2 eV either way. Silica's is 9.9 eV against a measured 8.9 (Afanas'ev and Stesmans, 2000)."], "quench_ps": 13.8, "partly_crystallised": false, "density_g_cm3": 2.888, "optical_permittivity_zz": 4.072, "gap_ev": {"r2scan": 2.783, "hse06": 3.616, "dielectric_dependent_pbe0": 4.323, "dielectric_dependent_pbe0_with_vibrations": 4.163}, "cations": {"Al": {"anions_around": 4.033, "median_bond_angstrom": 1.904}, "Si": {"anions_around": 3.9, "median_bond_angstrom": 1.734}}, "largest_force_left_ev_angstrom": 0.015, "structure_from_learned_potential": {"lattice_angstrom": [[11.526, 0.0, 0.0], [0.0, 11.526, 0.0], [0.0, 0.0, 11.526]], "sites_fractional": [["N", 0.4827, 0.8723, 0.0714], ["N", 0.7543, 0.3171, 0.2963], ["Al", 0.2267, 0.8017, 0.609], ["N", 0.9858, 0.1411, 0.9851], ["N", 0.1134, 0.7126, 0.8902], ["Al", 0.65, 0.2448, 0.1937], ["N", 0.406, 0.1453, 0.7794], ["Si", 0.0173, 0.3957, 0.5016], ["N", 0.7608, 0.3287, 0.5641], ["Al", 0.6444, 0.7666, 0.6591], ["N", 0.6295, 0.1232, 0.6898], ["Al", 0.139, 0.4133, 0.7829], ["N", 0.5072, 0.3481, 0.6566], ["Al", 0.9778, 0.62, 0.184], ["N", 0.739, 0.2066, 0.0569], ["Al", 0.1025, 0.018, 0.0063], ["N", 0.013, 0.1148, 0.7336], ["Si", 0.6846, 0.884, 0.4772], ["Al", 0.0897, 0.0191, 0.5487], ["N", 0.1929, 0.2256, 0.3076], ["Al", 0.7832, 0.6236, 0.9971], ["Al", 0.7219, 0.0624, 0.9771], ["Al", 0.1321, 0.7311, 0.0524], ["Al", 0.352, 0.8121, 0.0076], ["N", 0.2435, 0.505, 0.882], ["N", 0.382, 0.8633, 0.5928], ["Al", 0.4827, 0.3595, 0.4805], ["N", 0.1869, 0.0388, 0.8759], ["N", 0.9255, 0.4999, 0.2681], ["Si", 0.43, 0.3537, 0.1363], ["Al", 0.1966, 0.5678, 0.4308], ["N", 0.1342, 0.1686, 0.5263], ["N", 0.5333, 0.5097, 0.4332], ["N", 0.1417, 0.8738, 0.3258], ["N", 0.7841, 0.903, 0.3531], ["N", 0.1253, 0.7082, 0.5087], ["Si", 0.5365, 0.6577, 0.885], ["N", 0.0039, 0.3351, 0.6369], ["Si", 0.1974, 0.6287, 0.801], ["Al", 0.5675, 0.7329, 0.1144], ["Si", 0.5546, 0.1456, 0.8126], ["Si", 0.8346, 0.6323, 0.7372], ["N", 0.3873, 0.2206, 0.154], ["Si", 0.8863, 0.0073, 0.3911], ["Si", 0.3223, 0.0418, 0.8347], ["Si", 0.2424, 0.1997, 0.1688], ["Al", 0.5065, 0.924, 0.2229], ["N", 0.4105, 0.8597, 0.3381], ["N", 0.7143, 0.6277, 0.6492], ["N", 0.5807, 0.7605, 0.4901], ["N", 0.622, 0.0707, 0.2464], ["N", 0.9796, 0.9323, 0.4771], ["N", 0.349, 0.2819, 0.5079], ["Si", 0.3745, 0.5299, 0.9417], ["Al", 0.3522, 0.2594, 0.6666], ["Si", 0.9142, 0.1452, 0.8464], ["N", 0.2722, 0.7574, 0.1301], ["N", 0.5733, 0.9804, 0.4578], ["N", 0.1788, 0.0615, 0.1432], ["N", 0.8704, 0.4933, 0.7628], ["Si", 0.794, 0.2657, 0.4345], ["N", 0.9492, 0.7139, 0.3392], ["Si", 0.7192, 0.9539, 0.2181], ["N", 0.6372, 0.6777, 0.9847], ["Si", 0.9854, 0.7625, 0.8268], ["Al", 0.6566, 0.5969, 0.5024], ["Si", 0.731, 0.3134, 0.9509], ["N", 0.11, 0.5848, 0.1118], ["Si", 0.3992, 0.81, 0.7346], ["Si", 0.0916, 0.9647, 0.2177], ["N", 0.9605, 0.2735, 0.1655], ["Al", 0.6067, 0.5018, 0.2791], ["N", 0.0352, 0.3939, 0.9324], ["N", 0.2935, 0.7101, 0.7243], ["N", 0.9516, 0.7159, 0.6842], ["N", 0.5834, 0.2343, 0.4434], ["N", 0.4042, 0.6736, 0.9536], ["N", 0.7844, 0.1128, 0.4329], ["N", 0.499, 0.5128, 0.8531], ["N", 0.8454, 0.2838, 0.8407], ["Si", 0.8908, 0.3623, 0.2625], ["N", 0.7416, 0.6076, 0.3631], ["Al", 0.7394, 0.0164, 0.7081], ["Al", 0.6303, 0.2457, 0.5979], ["Al", 0.7865, 0.7449, 0.2709], ["Si", 0.4673, 0.8768, 0.4745], ["N", 0.8067, 0.0488, 0.8452], ["N", 0.3769, 0.9054, 0.8558], ["N", 0.3523, 0.4727, 0.0814], ["N", 0.9544, 0.5342, 0.5109], ["N", 0.5401, 0.7717, 0.782], ["Al", 0.347, 0.6106, 0.1762], ["Si", 0.042, 0.2768, 0.0329], ["N", 0.2097, 0.2836, 0.7312], ["Al", 0.8848, 0.1323, 0.1202], ["N", 0.5649, 0.3804, 0.179], ["N", 0.9894, 0.9054, 0.8659], ["Al", 0.0383, 0.2029, 0.3032], ["N", 0.1469, 0.9274, 0.6619], ["N", 0.8557, 0.7099, 0.1186], ["N", 0.5795, 0.0482, 0.9183], ["Al", 0.5282, 0.9068, 0.9212], ["Si", 0.627, 0.1044, 0.3988], ["N", 0.9451, 0.3031, 0.4002], ["Al", 0.4647, 0.6536, 0.3719], ["N", 0.3032, 0.636, 0.3389], ["N", 0.5092, 0.6263, 0.2199], ["Si", 0.542, 0.3928, 0.7879], ["N", 0.1228, 0.55, 0.6985], ["Si", 0.8895, 0.5823, 0.385], ["Si", 0.2206, 0.2717, 0.4438], ["Si", 0.0348, 0.6239, 0.607], ["Al", 0.1714, 0.4581, 0.0334], ["Si", 0.0958, 0.223, 0.6615], ["Si", 0.8975, 0.4255, 0.8883], ["N", 0.156, 0.4162, 0.4537], ["Al", 0.9005, 0.8536, 0.0366], ["N", 0.804, 0.98, 0.0961], ["N", 0.7334, 0.8903, 0.6158], ["Al", 0.8554, 0.3584, 0.6831], ["Al", 0.2733, 0.7953, 0.2868], ["N", 0.8543, 0.7012, 0.8753], ["N", 0.0503, 0.8812, 0.0944], ["N", 0.6475, 0.8264, 0.2151], ["Si", 0.0829, 0.9838, 0.781], ["N", 0.5996, 0.29, 0.8727], ["N", 0.7863, 0.4511, 0.9856], ["N", 0.1786, 0.2974, 0.072], ["N", 0.9693, 0.0553, 0.27], ["Si", 0.0412, 0.8068, 0.4137]]}, "structure_after_r2scan": {"lattice_angstrom": [[12.091, -0.042, -0.043], [-0.042, 11.197, -0.143], [-0.043, -0.143, 11.181]], "sites_fractional": [["N", 0.486, 0.8747, 0.0765], ["N", 0.7555, 0.3217, 0.2871], ["Al", 0.2334, 0.8094, 0.606], ["N", 0.9832, 0.1359, 0.9782], ["N", 0.113, 0.7142, 0.8966], ["Al", 0.6564, 0.236, 0.1846], ["N", 0.4134, 0.1503, 0.7787], ["Si", 0.02, 0.4022, 0.497], ["N", 0.7552, 0.3619, 0.5565], ["Al", 0.6298, 0.7505, 0.6531], ["N", 0.6373, 0.128, 0.6812], ["Al", 0.1348, 0.4126, 0.784], ["N", 0.5083, 0.3478, 0.6529], ["Al", 0.9729, 0.6263, 0.1896], ["N", 0.7464, 0.1993, 0.0493], ["Al", 0.0918, 0.0033, 0.9848], ["N", 0.0176, 0.1222, 0.725], ["Si", 0.6755, 0.874, 0.4756], ["Al", 0.1135, 0.0142, 0.5002], ["N", 0.1876, 0.227, 0.2949], ["Al", 0.7757, 0.6194, 0.0024], ["Al", 0.731, 0.0503, 0.9653], ["Al", 0.1333, 0.7297, 0.0619], ["Al", 0.354, 0.8177, 0.0201], ["N", 0.2394, 0.5085, 0.8896], ["N", 0.3843, 0.8689, 0.5974], ["Al", 0.4795, 0.3507, 0.4784], ["N", 0.1943, 0.0543, 0.8683], ["N", 0.9226, 0.5033, 0.2711], ["Si", 0.421, 0.3353, 0.1309], ["Al", 0.2008, 0.5775, 0.433], ["N", 0.1261, 0.1763, 0.5039], ["N", 0.5473, 0.4955, 0.4369], ["N", 0.1426, 0.8929, 0.3425], ["N", 0.7809, 0.9022, 0.357], ["N", 0.1244, 0.713, 0.5126], ["Si", 0.5287, 0.6505, 0.8899], ["N", 0.0034, 0.34, 0.6336], ["Si", 0.1961, 0.6329, 0.8053], ["Al", 0.5631, 0.7284, 0.1181], ["Si", 0.5594, 0.1437, 0.8044], ["Si", 0.8367, 0.6455, 0.7466], ["N", 0.3703, 0.2007, 0.1347], ["Si", 0.8831, 0.0068, 0.3981], ["Si", 0.3251, 0.0502, 0.8375], ["Si", 0.2314, 0.1904, 0.1542], ["Al", 0.5099, 0.9362, 0.2289], ["N", 0.4048, 0.8947, 0.3396], ["N", 0.7128, 0.6179, 0.6676], ["N", 0.5628, 0.763, 0.4895], ["N", 0.6286, 0.0716, 0.2432], ["N", 0.9767, 0.9373, 0.4837], ["N", 0.3446, 0.2847, 0.4984], ["Si", 0.3666, 0.5271, 0.951], ["Al", 0.3484, 0.2599, 0.6631], ["Si", 0.9187, 0.1379, 0.8352], ["N", 0.271, 0.759, 0.1399], ["N", 0.5791, 0.9831, 0.4592], ["N", 0.1647, 0.0502, 0.1302], ["N", 0.8791, 0.5056, 0.7707], ["Si", 0.7964, 0.2753, 0.4289], ["N", 0.9548, 0.719, 0.3406], ["Si", 0.7182, 0.9484, 0.2174], ["N", 0.6346, 0.6697, 0.9842], ["Si", 0.9946, 0.7749, 0.8337], ["Al", 0.6904, 0.5294, 0.5202], ["Si", 0.7384, 0.3083, 0.9429], ["N", 0.1018, 0.5849, 0.1225], ["Si", 0.3967, 0.8109, 0.7386], ["Si", 0.0807, 0.9626, 0.2144], ["N", 0.9616, 0.2726, 0.1622], ["Al", 0.59, 0.4825, 0.2736], ["N", 0.0337, 0.394, 0.9296], ["N", 0.2893, 0.7146, 0.7273], ["N", 0.9524, 0.723, 0.6915], ["N", 0.5861, 0.2377, 0.4402], ["N", 0.4068, 0.6726, 0.9686], ["N", 0.7841, 0.12, 0.4382], ["N", 0.4825, 0.5041, 0.8587], ["N", 0.8483, 0.2828, 0.8318], ["Si", 0.8894, 0.3642, 0.2558], ["N", 0.7532, 0.6132, 0.393], ["Al", 0.7326, 0.009, 0.7052], ["Al", 0.6338, 0.2579, 0.5958], ["Al", 0.7726, 0.7369, 0.2827], ["Si", 0.4665, 0.8885, 0.4767], ["N", 0.8164, 0.0381, 0.8339], ["N", 0.3765, 0.9108, 0.865], ["N", 0.349, 0.4661, 0.0929], ["N", 0.9572, 0.5393, 0.5172], ["N", 0.5297, 0.7653, 0.7839], ["Al", 0.3552, 0.6129, 0.1902], ["Si", 0.0402, 0.2728, 0.0282], ["N", 0.2076, 0.2856, 0.7173], ["Al", 0.8876, 0.1256, 0.1158], ["N", 0.5528, 0.3561, 0.1729], ["N", 0.0209, 0.9209, 0.8519], ["Al", 0.0378, 0.2053, 0.3076], ["N", 0.1655, 0.9489, 0.6357], ["N", 0.8387, 0.6969, 0.135], ["N", 0.5947, 0.0365, 0.9006], ["Al", 0.524, 0.9033, 0.9209], ["Si", 0.6345, 0.1059, 0.4007], ["N", 0.9396, 0.3072, 0.3987], ["Al", 0.4817, 0.6441, 0.3939], ["N", 0.3184, 0.6468, 0.3585], ["N", 0.5095, 0.6196, 0.2285], ["Si", 0.54, 0.3898, 0.7903], ["N", 0.1226, 0.5528, 0.7003], ["Si", 0.8933, 0.59, 0.3922], ["Si", 0.2186, 0.2786, 0.434], ["Si", 0.0362, 0.6296, 0.6134], ["Al", 0.1645, 0.4592, 0.0387], ["Si", 0.093, 0.2252, 0.6484], ["Si", 0.9011, 0.426, 0.8916], ["N", 0.1528, 0.4229, 0.4479], ["Al", 0.8843, 0.8287, 0.0495], ["N", 0.8017, 0.9699, 0.0946], ["N", 0.7237, 0.8741, 0.6168], ["Al", 0.8617, 0.3704, 0.679], ["Al", 0.2785, 0.8136, 0.2981], ["N", 0.8632, 0.7249, 0.8958], ["N", 0.0342, 0.8638, 0.0992], ["N", 0.6424, 0.8221, 0.2234], ["Si", 0.1007, 0.0002, 0.7588], ["N", 0.6081, 0.2902, 0.8711], ["N", 0.7913, 0.4486, 0.9883], ["N", 0.1722, 0.2938, 0.062], ["N", 0.9644, 0.0546, 0.2712], ["Si", 0.0388, 0.8108, 0.4209]]}, "run_times": ["r²SCAN and HSE06 on the channel in our DFT code, 2 runs (3 to 12 atoms): 24 to 45 s each on 16 vCPUs (AMD EPYC, Intel Xeon).", "melt, quench and vibrations of the glass with PET-MAD, 6 runs (130 atoms): 1,259 to 3,785 s each on 4 vCPUs (AMD EPYC, Intel Xeon).", "r²SCAN relaxation of the glass in our DFT code, 5 runs (130 atoms): 117 to 394 s each on 16 vCPUs (AMD EPYC, Intel Xeon).", "levels of the glass in our DFT code, once with HSE06 and twice with dielectric-dependent PBE0, 5 runs (130 atoms): 137 to 277 s each on 16 vCPUs (AMD EPYC, Intel Xeon).", "r²SCAN relaxation of the glass in our DFT code, with no result: 255 s on 16 vCPUs (Intel Xeon).", "melt and quench of the film with PET-MAD, 16 runs (171 atoms): 2,177 to 3,302 s each on 4 vCPUs (AMD EPYC).", "relaxation of the sheet on the film with PET-MAD and D3, 16 runs (207 atoms): 359 to 943 s each on 4 vCPUs (AMD EPYC).", "r²SCAN+rVV10 relaxation of the stack in our DFT code, 16 runs (207 atoms): 64 to 144 s each on 16 vCPUs (AMD EPYC, Intel Xeon)."]}